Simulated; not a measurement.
{"formula": "AgCoPdO4", "space_group": "Imma", "property": "refractive index and optical absorption", "method": {"name": "r²SCAN+U by independent particles, moved to HSE06's gap, without excitons, local fields, phonons or spin–orbit coupling", "program": "dft", "known_error": "In our tests on 54 crystals with direct gaps over 1.2 eV, it missed the refractive index measured below the gap by 3% on average, while Abbe numbers were about a quarter too high, and absorption near the edge was often only half the measured."}, "notes": ["The onsets share the error of HSE06's gap. In our tests on eight compounds of Cr, Fe, Co or Ni without moments, HSE06's gap was always wider than the measured one, by 0.5 to 2.3 eV, about as much as it lay above plain r²SCAN's.", "Coordinates of k are in the reciprocal axes of the conventional cell.", "The remaining notes are on the crystal's structure and ground state.", "r²SCAN+U puts Cu's and Ag's filled d levels too high, so such a compound's gap is typically 0.8 to 1.5 eV too narrow, and can close."], "caution": "Some of these results are doubtful; see the notes after them.", "values": {"refractive_index_at_long_wavelengths": 3.12, "electronic_permittivity": 9.73, "refractive_index_at_589_nm": 4.17, "refractive_index_at_589_nm_by_polarisation": {"along a": 4.03, "along b": 3.95, "along c": 4.57}, "birefringence_at_long_wavelengths": 0.201, "birefringence_at_589_nm": 0.622, "abbe_number": null, "onset_of_direct_absorption_at_1_per_μm_eV": 1.75, "onset_above_band_gap_eV": 0.31, "onset_of_direct_absorption_at_10_per_μm_eV": 1.96, "direct_absorption_at_589_nm_per_μm": 19, "efficiency_of_an_ideal_solar_cell_0.5_μm_thick_by_direct_absorption_percent": 21.7}, "structure": {"cell": {"a": 5.812, "b": 6.328, "c": 8.557}, "sites": [["Ag", "4e", 0, 0.25, 0.6513], ["Co", "4c", 0.25, 0.25, 0.25], ["Pd", "4a", 0, 0, 0], ["O", "8h", 0, 0.0536, 0.2347], ["O", "8i", 0.2202, 0.25, 0.0252]], "relaxed_in": "r²SCAN+U (U = 2.3 eV on Co)", "starting_structure": "a calculated one from the Alexandria database"}, "ground_state": {"method": "r²SCAN+U", "program": "dft", "energy_above_hull_meV_per_atom": 37, "magnetic_order": "none"}, "notes_on_the_results": {"notes": ["Every transition is moved up by 0.85 eV, which makes the least direct gap 1.75 eV, as in HSE06. The band gap in HSE06 is 1.44 eV, and without phonons nothing is absorbed between the two.", "The transition across r²SCAN+U's least direct gap, at a point near k = (0.37, 0.33, 0), is weak: its Kane energy 2|p|²/m is 0.12 eV, as a mean over polarisations (0.06 along a, 0.31 along b and 0.00 along c). No transition at that point up to 3.0 eV higher has a mean Kane energy of 1 eV.", "Some polarisation reaches 1 per μm at 1.75 eV, and at 1.87 eV all of them do, a spread of 0.11 eV. By axis, it is first reached at 1.77 eV along a, 1.75 eV along b and 1.87 eV along c.", "Up to 9 eV, the mean ε₂, smoothed by 0.1 eV, has peaks of 15 at 2.5 eV, 9.8 at 4.5 eV and 3.4 at 8.1 eV.", "Light of 589 nm lies above the direct gap, so the index there is the real part of a complex one, which we haven't tested and which can change fast with the wavelength. The mean index doesn't rise from 656 nm to 486, where it is 4.13 and 3.38, so it has no Abbe number.", "Sunlight (AM1.5G) offers 31.1 mA/cm² above the band gap of 1.44 eV, of which a film 500 nm thick on a mirror, with no reflection at its front, absorbs 20.7 by direct transitions. With only the radiative loss of a perfect absorber with that gap, a film's efficiency would be 21.7%. With so indirect a gap a real film also absorbs with a phonon's help, as silicon does, and could be far more efficient.", "If this gap lies between the filled and the empty d levels of Co, HSE06 may overstate it, since in pyrite it sets such levels over 1 eV farther apart than GW does (Zhang and Jiang, 2021, Front. Chem. 9, 747972). The onsets would then be too high, and the index too low."]}, "run_times": {"this_property": ["HSE06 single point with band energies (14 atoms, 5×5×5 k-mesh, bands at 10 k-points): 35 s on 16 vCPUs (AMD EPYC).", "r²SCAN+U single point with independent-particle optics (14 atoms, 288 k-points, 144-point k-mesh for the optics, 135 bands, k·p interpolation between the k-points): 94 s on 4 vCPUs (AMD EPYC).", "r²SCAN+U single point with independent-particle optics (14 atoms, 288 k-points, 1 k-point for the optics, 38 empty bands): 36 s on 4 vCPUs (AMD EPYC).", "Together these used 18 vCPU-minutes."]}}